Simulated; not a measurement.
{"formula": "K5NaCe2(SO4)6", "space_group": "C2/m", "property": "band gap", "method": {"name": "HSE06, without phonons or spin–orbit coupling", "program": "dft", "known_error": "We have no test on such magnets, and in our tests on 44 magnetic insulators of 3d metals HSE06 missed the measured gap by 0.7 eV on average."}, "notes": ["Coordinates of k are in the reciprocal axes of the conventional cell.", "The remaining notes are on the crystal's structure and ground state.", "r²SCAN+U can choose the wrong magnetic order, or give one to a crystal that really has none."], "caution": "The crystal's structure or ground state is in some doubt; see the notes after the results.", "structure": {"cell": {"a": 9.212, "b": 16.353, "c": 7.726, "beta": 110.73}, "sites": [["K", "2a", 0, 0, 0], ["K", "8j", 0.2235, 0.3441, 0.6189], ["Na", "2c", 0, 0, 0.5], ["Ce", "4g", 0, 0.3571, 0], ["S", "4i", 0.4032, 0, 0.6928], ["S", "8j", 0.1256, 0.1649, 0.8167], ["O", "4i", 0.2687, 0, 0.5214], ["O", "4i", 0.3569, 0, 0.8599], ["O", "8j", -0.0011, 0.4253, 0.7061], ["O", "8j", 0.0174, 0.1, 0.7208], ["O", "8j", 0.0357, 0.2412, 0.8095], ["O", "8j", 0.2143, 0.1407, 0.011], ["O", "8j", 0.2435, 0.1805, 0.7291]], "relaxed_in": "r²SCAN+U (U = 1 eV on Ce)", "starting_structure": "a measured one from the Crystallography Open Database"}, "values": {"band_gap_eV": 4.83, "gap_type": "direct", "valence_top_at": "zone-boundary point k = (0, 1, 0.5)", "conduction_bottom_at": "zone-boundary point k = (0, 1, 0.5)", "least_direct_gap_eV": 4.83, "sizes_of_the_largest_moments_within_atomic_spheres_μB": {"Ce": 0.96}}, "ground_state": {"method": "r²SCAN+U", "program": "dft", "energy_above_hull_meV_per_atom": 0, "band_gap_eV": 2.05, "magnetic_order": "ferromagnetic", "kind_of_order_is_decided_in_this_method": false}, "notes_on_the_results": {"notes": ["Both edges belong to the majority spin.", "The valence bands are as high at the zone-boundary point k = (0.5, 0.5, 0), to within 0.01 eV.", "The remaining notes are on the crystal's structure and ground state.", "The magnetic order is undecided, since the lowest states are too close to rank with confidence.", "An order of the f orbitals shifts atoms by up to 0.01 Å, which is averaged out in the structure that is given."]}, "run_times": {"this_property": ["HSE06 single point with band energies (38 atoms, 20 k-points, bands at 6 k-points, spin-polarised): 16 min on 32 vCPUs (AMD EPYC)."]}}